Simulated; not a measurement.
{"formula": "BaCaMgSb2", "space_group": "Cmc2_1", "property": "electric field gradients and quadrupole couplings", "method": {"name": "r²SCAN+rVV10", "program": "dft", "known_error": "In our tests on 74 crystals, 83 quadrupole couplings of various elements lay typically 10% from the measured ones, and within 25% four times in five, though small ones can be far off."}, "notes": ["The gradients are for atoms at rest. Vzz is the tensor's principal value of largest size. A coupling is the size of eQVzz/h, for the isotope's tabulated quadrupole moment Q (Stone, IAEA, INDC(NDS)-0833, 2021). A site's number counts its element's sites in the structure's order.", "Spin–orbit coupling is left out, which can move the gradients at and beside Sb. In our tests it moved some heavy elements' by next to nothing, and Bi's in Bi₂Se₃ by over half.", "The remaining notes are on the crystal's structure and ground state.", "Without spin–orbit coupling, a narrow gap in r²SCAN+rVV10 of a compound of Sb, Te, Hg or Tl can be too wide as well as too narrow."], "caution": "Some of these results are doubtful; see the notes after them.", "values": {"sites": {"Ba": {"Vzz_1e21_V_per_m2": 3.49, "asymmetry": 0.87, "isotope": "137Ba", "quadrupole_coupling_size_MHz": 19.9, "highest_NQR_line_MHz": 11.1}, "Ca": {"Vzz_1e21_V_per_m2": 1.39, "asymmetry": 0.17, "isotope": "43Ca", "quadrupole_coupling_size_MHz": 1.37, "highest_NQR_line_MHz": 0.294}, "Mg": {"Vzz_1e21_V_per_m2": 0.87, "asymmetry": 0.78, "isotope": "25Mg", "quadrupole_coupling_size_MHz": 4.17, "highest_NQR_line_MHz": 1.14}, "Sb1": {"Vzz_1e21_V_per_m2": -7.46, "asymmetry": 0.51, "Vzz_axis": "at 84° to its shortest bond (to Mg)", "isotope": "121Sb", "quadrupole_coupling_size_MHz": 98.0, "highest_NQR_line_MHz": 28.1}, "Sb2": {"Vzz_1e21_V_per_m2": 7.45, "asymmetry": 0.07, "Vzz_axis": "at 22° to its shortest bond (to Mg)", "isotope": "121Sb", "quadrupole_coupling_size_MHz": 97.8, "highest_NQR_line_MHz": 29.3}}}, "structure": {"cell": {"a": 4.768, "b": 18.712, "c": 7.408}, "sites": [["Ba", "4a", 0, 0.1978, 0], ["Ca", "4a", 0, 0.0208, 0.2875], ["Mg", "4a", 0, 0.4068, 0.117], ["Sb", "4a", 0, 0.1643, 0.5167], ["Sb", "4a", 0, 0.4425, 0.5036]], "relaxed_in": "r²SCAN+rVV10", "starting_structure": "a guess, made by putting other elements into another crystal's structure, and relaxing or resizing it with learned potentials"}, "ground_state": {"method": "r²SCAN+rVV10", "program": "dft", "energy_above_hull_meV_per_atom": 0, "magnetic_order": "none"}, "notes_on_the_results": {"notes": ["By Löwdin's projections, Sb1's p orbital along the axis of Vzz holds 1.48 electrons, and the two across it 1.46 each on average; Sb2's p orbital along the axis of Vzz holds 1.45 electrons, and the two across it 1.46 each on average. These counts move charge from anions to cations, so they compare only between sites with like neighbours, and to about 0.03 electron. In our tests an imbalance of under 0.2 electron followed the gradient poorly.", "Where the asymmetry is near 1, Vzz's sign and axis say little."]}, "run_times": {"this_property": ["r²SCAN+rVV10 single point with electric field gradients (10 atoms, 144 k-points): 32 s on 4 vCPUs (AMD EPYC).", "r²SCAN+rVV10 single point (10 atoms, 144 k-points): 39 s on 4 vCPUs (AMD EPYC).", "Together these used 4.7 vCPU-minutes."]}}